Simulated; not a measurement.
{"formula": "Ta3Nb3Ir2", "space_group": "R32", "property": "Mössbauer parameters", "of": {"nucleus": "193Ir"}, "method": {"name": "r²SCAN", "program": "dft", "known_error": "These runs use's own PAW data, which differ from the ground state's."}, "notes": ["Spin–orbit coupling is left out, which can move the gradients at and beside Ta and Ir. In our tests it moved some heavy elements' by next to nothing, and Bi's in Bi₂Se₃ by over half."], "structure": {"cell": {"a": 7.277, "c": 8.912}, "sites": [["Ta", "9d", 0.7503, 0, 0], ["Nb", "9e", 0.2503, 0, 0.5], ["Ir", "6c", 0, 0, 0.2482]], "relaxed_in": "r²SCAN", "starting_structure": "a calculated one from the Open Quantum Materials Database"}, "values": {"sites": {"Ir": {"isomer_shift_mm_per_s": 1.52, "quadrupole_splitting_mm_per_s": -0.01, "Vzz_1e21_V_per_m2": -0.073, "asymmetry": 0, "Vzz_axis": "along c"}}}, "ground_state": {"method": "r²SCAN", "program": "dft", "energy_above_hull_meV_per_atom": 1, "magnetic_order": "none"}, "notes_on_the_results": {"notes": ["The parameters are for atoms at rest. Velocities are for the γ ray of 73 keV. The splitting has the sign of eQVzz, for the ground level's tabulated quadrupole moment Q of +751 mb (Stone, IAEA, INDC(NDS)-0833, 2021).", "By Löwdin's projections in the DFT code, Ir's d orbitals hold 7.79 electrons, and dxy + dx²−y² − (dxz + dyz)/2 − dz² is 0.00, with z along the axis of Vzz. These counts move charge from anions to cations, so they compare only between sites with like neighbours, and to about 0.03 electron. A positive imbalance makes Vzz more positive, but uneven p orbitals, which aren't counted, often outweigh it.", "The isomer shift is against Ir metal, from the density at the nucleus by a straight line that is fitted to the measured shifts of 7 sites. So few sites make the known error itself unsure, and five of them are complex ions, which we calculated in salts of our own choice."]}, "run_times": {"this_property": ["r²SCAN single point with electric field gradients (8 atoms, 2,916 k-points): 4.3 min on 4 vCPUs (Intel Xeon).", "r²SCAN single point with electric field gradients on a coarser k-mesh as a check (8 atoms, 1,372 k-points): 63 s on 4 vCPUs (Intel Xeon).", "r²SCAN single point (8 atoms, 686 k-points): 24 s on 4 vCPUs (AMD EPYC).", "Together these used 23 vCPU-minutes."]}}